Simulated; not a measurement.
{"formula": "SrCa3V4O12", "space_group": "Pm", "property": "a calculation that gave no result", "of": {"calculation": "magnetocrystalline anisotropy", "settings": {"functional": "r2SCAN", "self-consistent": false}}, "method": {"name": "magnetocrystalline anisotropy, for the crystal as relaxed in r²SCAN+U (U = 1 eV on V)", "program": "dft"}, "notes": ["The remaining notes are on the crystal's structure and ground state.", "r²SCAN+U can choose the wrong magnetic order, or give one to a crystal that really has none.", "A U can give moments to a compound with one d electron that really has none, as it does the metal SrVO₃, and VO₂, whose ions really pair."], "structure": {"cell": {"a": 5.313, "b": 7.741, "c": 5.336, "beta": 90.1}, "sites": [["Sr", "1a", 0.0023, 0, -0.0004], ["Ca", "1a", 0.491, 0, 0.5027], ["Ca", "1b", 0.0506, 0.5, 0.0054], ["Ca", "1b", 0.5456, 0.5, 0.5043], ["V", "2c", 0.0192, 0.2525, 0.5052], ["V", "2c", 0.5206, 0.2531, 0.0031], ["O", "1a", 0.042, 0, 0.463], ["O", "1a", 0.5144, 0, 0.0616], ["O", "1b", 0.518, 0.5, 0.9422], ["O", "1b", 0.9982, 0.5, 0.562], ["O", "2c", 0.2447, 0.2346, 0.7909], ["O", "2c", 0.294, 0.2843, 0.2927], ["O", "2c", 0.738, 0.2193, 0.7022], ["O", "2c", 0.7968, 0.2789, 0.2058]], "relaxed_in": "r²SCAN+U (U = 1 eV on V)", "starting_structure": "a calculated one from the Materials Project"}, "ground_state": {"method": "r²SCAN+U", "program": "dft", "energy_above_hull_meV_per_atom": 20, "magnetic_order": "antiferromagnetic"}, "notes_on_the_results": {"notes": ["The anisotropy is not settled, since the spins' response to spin–orbit coupling comes out unstable. An unstable response may be the method's fault, or the calculated collinear order may be no minimum."]}, "run_times": {"this_calculation": ["r²SCAN single point with force-theorem magnetic anisotropy, stopped by an error, 3 runs (20 atoms, 64 k-points, spin-polarised): 1.8 to 2.8 min each on 16 vCPUs (AMD EPYC), summing to 6.6 min."]}}